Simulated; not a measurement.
{"formula": "CaAcPuO6", "space_group": "P-31c", "property": "Bader charges", "method": {"name": "r²SCAN+U (U = 1 eV on Pu), with Bader's analysis of the density", "program": "our DFT code", "known_error": "In our tests on over 100 crystals, our DFT code's and VASP's mean charges of an element differed by 0.01 e in the median, and by about 0.3 e at most, in perchlorates, where our DFT code's match a calculation with all the electrons."}, "notes": ["A Bader charge is not an oxidation state: in a salt it's usually smaller, and in an alloy it also counts how the atoms share the space.", "Our own script averages the atoms' charges, and gives any maximum of the density on a bond between two like atoms of a non-metal or metalloid to those atoms.", "The values leave out spin–orbit coupling.", "The remaining notes are on the crystal's structure and ground state.", "With spin–orbit coupling a gap in r²SCAN+U is usually too narrow, so it needn't be nearer the real one than the gap without.", "r²SCAN+U can choose the wrong magnetic order, or give one to a crystal that really has none."], "caution": "The crystal's structure or ground state is in some doubt; see the notes after the results.", "structure": {"cell": {"a": 5.777, "c": 10.197}, "sites": [["Ca", "2c", "1/3", "2/3", 0.25], ["Ac", "2b", 0, 0, 0], ["Pu", "2d", "2/3", "1/3", 0.25], ["O", "12i", 0.0418, 0.3812, 0.6412]], "relaxed_in": "r²SCAN+U (U = 1 eV on Pu)", "starting_structure": "a calculated one from the Alexandria database"}, "values": {"mean_charges_e": {"Ca": 1.59, "Ac": 2.4, "Pu": 2.75, "O": -1.12}, "mean_basin_volumes_Å3": {"Ca": 11.9, "Ac": 23.4, "Pu": 13.0, "O": 16.5}}, "ground_state": {"method": "r²SCAN+U", "program": "our DFT code", "energy_above_hull_meV_per_atom": 34, "magnetic_order": "antiferromagnetic"}, "notes_on_the_results": {"notes": ["The remaining notes are on the crystal's structure and ground state.", "The ground state's moments on plutonium are the spins alone, without the orbital moments that spin–orbit coupling brings. The real moments on plutonium, and their order, may be quite different, or they may vanish."]}, "run_times": {"this_property": ["Our DFT code, r²SCAN+U single point with Bader charges (18 atoms, 196 k-points, spin-polarised): 65 s on 16 vCPUs (Intel Xeon)."]}}